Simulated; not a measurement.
{"formula": "Y2CuAuGe2", "space_group": "P3m1", "property": "plasma frequency and Fermi velocity", "method": {"name": "r²SCAN", "program": "The DFT code and BoltzTraP2 26.3.1", "known_error": "In our tests on 28 metals, its plasma frequencies missed the measured ones by 13% in the median and were mostly too high, most of all in the magnets Fe and FeSn, at 1.7 and 2.6 times the measured."}, "notes": ["BoltzTraP2 interpolated the bands from 523 irreducible k-points. The sums over the Fermi surface are at 300 K, without spin–orbit coupling. The plasma frequency is Drude's, unscreened. All electrons are taken to have one mean free path λ, which isn't calculated. Correlations that make electrons heavier are left out."], "caution": "Some of these results are doubtful; see the notes after them.", "structure": {"cell": {"a": 4.34, "c": 7.337}, "sites": [["Y", "1a", 0, 0, 0], ["Y", "1a", 0, 0, 0.4919], ["Cu", "1b", "1/3", "2/3", 0.2106], ["Au", "1c", "2/3", "1/3", 0.7117], ["Ge", "1b", "1/3", "2/3", 0.7897], ["Ge", "1c", "2/3", "1/3", 0.2703]], "relaxed_in": "r²SCAN", "starting_structure": "a calculated one from the Open Quantum Materials Database"}, "values": {"plasma_frequency_eV": 1.45, "rms_fermi_velocity_1e5_m_per_s": 3.19, "resistivity_times_mean_free_path_1e-16_ohm_m2": 96.4, "lowest_plasma_frequency_eV": 0.96, "highest_plasma_frequency_eV": 1.65, "resistivity_times_mean_free_path_along_best_axis_1e-16_ohm_m2": 77.9, "resistivity_times_mean_free_path_along_worst_axis_1e-16_ohm_m2": 183}, "ground_state": {"method": "r²SCAN", "program": "dft", "energy_above_hull_meV_per_atom": 17, "magnetic_order": "none"}, "notes_on_the_results": {"notes": ["The plasma frequency is 1.65 eV in the ab plane and 0.96 along c, with a root mean square of 1.45. On their own k-mesh, these sums have 0.16 states per eV and atom at the Fermi level.", "The resistivity times λ is 77.9 × 10⁻¹⁶ Ω m² in the ab plane and 183 along c, with a harmonic mean of 96.4.", "In this method it has few carriers, whose number rests on a slight overlap of the bands, so these figures are only rough."]}, "run_times": {"this_property": ["r²SCAN single point with band energies, 2 runs (6 atoms, 450 k-points): 17 s (bands at 82 k-points) and 25 s (bands at 211 k-points) on 4 vCPUs (AMD EPYC).", "r²SCAN single point with band energies, 3 runs (6 atoms, 450 k-points): from 15 s to 17 s (both of those: bands at 320 k-points) on 16 vCPUs (AMD EPYC), summing to 47 s.", "BoltzTraP2, band interpolation and Boltzmann transport, 3 runs (6 atoms, 5 bands): from 3 s (82 irreducible k-points) to 5 s (523 irreducible k-points) on 4 vCPUs (AMD EPYC), summing to 11 s.", "Together these used 16 vCPU-minutes."]}}